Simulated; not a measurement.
{"formula": "YB4", "space_group": "P4/mbm", "property": "electric field gradients and quadrupole couplings", "method": {"name": "r²SCAN", "program": "dft", "known_error": "In our tests on 74 crystals, 83 quadrupole couplings of various elements lay typically 10% from the measured ones, and within 25% four times in five, though small ones can be far off."}, "notes": ["The gradients are for atoms at rest. Vzz is the tensor's principal value of largest size. A coupling is the size of eQVzz/h, for the isotope's tabulated quadrupole moment Q (Stone, IAEA, INDC(NDS)-0833, 2021). A site's number counts its element's sites in the structure's order."], "caution": "Some of these results are doubtful; see the notes after them.", "values": {"sites": {"Y": {"Vzz_1e21_V_per_m2": -2.02, "asymmetry": 0.74}, "B1": {"Vzz_1e21_V_per_m2": -0.99, "asymmetry": 0.0, "Vzz_axis": "along c (towards a neighbouring B)", "isotope": "11B", "quadrupole_coupling_size_MHz": 0.971, "highest_NQR_line_MHz": 0.486}, "B2": {"Vzz_1e21_V_per_m2": 1.41, "asymmetry": 0.01, "Vzz_axis": "along c", "isotope": "11B", "quadrupole_coupling_size_MHz": 1.39, "highest_NQR_line_MHz": 0.693}, "B3": {"Vzz_1e21_V_per_m2": -0.97, "asymmetry": 0.49, "Vzz_axis": "at right angles to c (towards a neighbouring B)", "isotope": "11B", "quadrupole_coupling_size_MHz": 0.948, "highest_NQR_line_MHz": 0.493}}}, "structure": {"cell": {"a": 7.103, "c": 4.018}, "sites": [["Y", "4g", 0.182, 0.682, 0], ["B", "4e", 0, 0, 0.2032], ["B", "4h", 0.4127, 0.9127, 0.5], ["B", "8j", 0.0385, 0.1757, 0.5]], "relaxed_in": "r²SCAN", "starting_structure": "a calculated one from the Materials Project"}, "ground_state": {"method": "r²SCAN", "program": "dft", "energy_above_hull_meV_per_atom": 0, "magnetic_order": "none"}, "notes_on_the_results": {"notes": ["By Löwdin's projections, B1's p orbital along the axis of Vzz holds 0.91 electrons, and the two across it 0.81 each on average; B2's p orbital along the axis of Vzz holds 0.81 electrons, and the two across it 0.91 each on average; B3's p orbital along the axis of Vzz holds 0.90 electrons, and the two across it 0.79 each on average. These counts move charge from anions to cations, so they compare only between sites with like neighbours, and to about 0.03 electron. So small an imbalance says little about the gradient.", "At Y, a coarser mesh of k-points may change the gradient by up to a quarter, or by 0.04 × 10²¹ V/m² where it is small."]}, "run_times": {"this_property": ["r²SCAN single point with electric field gradients, 2 runs (20 atoms): 6 s (432 k-points) and 16 s (980 k-points) on 16 vCPUs.", "r²SCAN single point (20 atoms, 432 k-points): 5 s on 16 vCPUs (AMD EPYC).", "Together these used 7.2 vCPU-minutes."]}}